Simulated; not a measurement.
{"formula": "NaMnF3", "space_group": "Pnma", "property": "the elastic constants, and the bulk, shear and Young's moduli", "method": {"name": "small strains, starting from the crystal as relaxed in MS2", "program": "VASP 6.6.1", "run_in": "MS2", "as_run": ["VASP strained the relaxed crystal, in MS2."], "in_general": "The cell is strained slightly along each independent direction, its atoms are relaxed, and the elastic constants are read from the stresses, in the ground state's own method and magnetic order. The moduli are Hill's means for a dense polycrystal at 0 K. They say how a perfect crystal gives at first, and nothing of when it yields or breaks. Our DFT code, VASP or ABINIT gives the forces and stresses, and our own scripts fit the constants to them. Outside our DFT code they also relax the atoms, and they correct VASP's stress for its cutoff."}, "notes": ["VASP strained the relaxed crystal, in MS2."], "structure": {"cell": {"a": 5.745, "b": 7.966, "c": 5.509}, "sites": [["Na", "4c", 0.0607, 0.25, 0.5176], ["Mn", "4a", 0, 0, 0], ["F", "4c", 0.4428, 0.25, 0.3765], ["F", "8d", 0.196, 0.5655, 0.3085]], "relaxed_in": "MS2", "starting_structure": "a measured one from the Crystallography Open Database"}, "values": {"bulk_modulus_in_GPa": 66, "shear_modulus_in_GPa": 27, "Young's_modulus_in_GPa": 71}, "notes_on_the_results": {"notes": ["Elastic constants in GPa (atoms relaxed under strains of about 1%, x along a and y in the plane of a and b): C₁₁ = 121, C₁₂ = 45.2, C₁₃ = 54.9, C₂₂ = 103, C₂₃ = 41.0, C₃₃ = 95.6, C₄₄ = 19.5, C₅₅ = 30.8, C₆₆ = 26.0.", "A polycrystal, by Hill's mean: bulk modulus 66.3 GPa, shear modulus 26.7 GPa, Young's modulus 70.7 GPa, Poisson's ratio 0.32."]}, "run_times": {"this_calculation": ["The learned potential PET-OMat, finite-difference Hessian to precondition DFT's relaxation, 7 runs (20 atoms): 13 to 16 s each on 4 vCPUs (AMD EPYC), summing to 1.7 min.", "VASP, MS2 relaxation in a fixed cell for the elastic constants, 7 runs (20 atoms, 72 k-points, spin-polarised): from 19 min (4 steps) to 51 min (7 steps) on 32 vCPUs, summing to 3.2 h.", "Together these used 104 vCPU-hours."]}}